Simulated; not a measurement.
{"formula": "Tb", "space_group": "R-3m", "property": "orbital make-up of the electronic states", "method": {"name": "r²SCAN, with Löwdin's projections of the states", "program": "our DFT code", "known_error": "In our tests on 61 crystals, our DFT code and VASP agreed within 0.05 eV on a centre and 1 point on a share nine times in ten, but another choice of orbitals often changes a share by 10 to 60% of itself, and typically moves a centre by 0.1 eV, or by 0.3 for an early metal's d and 0.7 for a metal's p."}, "notes": ["Our DFT code projects the states on free atoms' orbitals, made orthogonal by Löwdin's method, and our own script averages over energy, so counts and shares are approximate.", "A shell's centre is the mean energy of the middle 80% of its filled states, over all its element's atoms, and its marks are the means around their 10% and 90% points. Its count includes its share of the bonds, so a formally empty shell has one too.", "Energies are from the Fermi level, and states are counted down to −17 eV. A shell may have gaps between its marks, so its centre is a mean and needn't be a level. Weight in a distant band can pull a mark far out, and the centre too.", "Densities of states are of both spins, and are converged to about 5%, except beside narrow peaks and in dips. Those at the Fermi level are averaged over about 0.1 eV, so beside a steep edge they take in its tail.", "The rest of the states lies in shells that aren't named, such as most elements' outer s, or in no orbital, as between the atoms. Most metals' empty p shells aren't projected on, so their neighbours' counts and shares take in part of that weight.", "The d shell of Tb is wide enough to take in part of the neighbours' states, so its weight in the filled states and at the Fermi level can be too high.", "The remaining notes are on the crystal's structure and ground state.", "Tb is calculated as trivalent, with its 4f electrons held in the core, so their moment and levels are left out. Its PAW file is pslibrary's, regenerated with an added f projector that was set by agreement with VASP.", "r²SCAN can give a metal moments that are too large, or that the real one lacks, and can choose the wrong order."], "structure": {"cell": {"a": 3.61, "c": 25.948}, "sites": [["Tb", "3a", 0, 0, 0], ["Tb", "6c", 0, 0, 0.2224]], "relaxed_in": "r²SCAN", "starting_structure": "a calculated one from the Materials Project"}, "values": {"filled_shells": {"Tb 5d": {"electrons_per_atom": 2.1, "centre_eV": -1.04, "lower_mark_eV": -2.1, "upper_mark_eV": -0.2}}, "states_at_the_fermi_level_per_eV_per_atom": 0.86, "mean_states_per_eV_per_atom_in_ranges_from_the_fermi_level": {"−1.5 to 0 eV": 1.15, "−0.3 to 0 eV": 1.02, "0 to 0.3 eV": 0.79, "0 to 1.5 eV": 1.42}, "shares_at_the_fermi_level_percent": {"Tb 5d": 89, "the rest": 11}, "states_at_the_fermi_level_per_eV_per_atom_of_its_element": {"Tb 5d": 0.76}}, "ground_state": {"method": "r²SCAN", "program": "our DFT code", "energy_above_hull_meV_per_atom": 0, "magnetic_order_without_4f_moments": "antiferromagnetic"}, "notes_on_the_results": {"notes": ["Within 1.5 eV of the Fermi level the density of states, per eV and atom and averaged over about 0.1 eV, is highest (2.06) at +1.25 eV. Within 1.5 eV of the Fermi level it is lowest (0.79) at +0.15 eV."]}, "run_times": {"this_property": ["Our DFT code, r²SCAN single point with density of states, 2 runs (3 atoms, 11×11×11 k-mesh, 21×21×21 k-mesh for the density of states, spin-polarised): 68 to 71 s each on 16 vCPUs (AMD EPYC)."]}}